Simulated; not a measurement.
{"formula": "Pd17In4Se4", "space_group": "I4/m", "property": "plasma frequency and Fermi velocity", "method": {"name": "r²SCAN", "program": "The DFT code and BoltzTraP2 26.3.1", "known_error": "In our tests on 28 metals, its plasma frequencies missed the measured ones by 13% in the median and were mostly too high, most of all in the magnets Fe and FeSn, at 1.7 and 2.6 times the measured."}, "notes": ["BoltzTraP2 interpolated the bands from 483 irreducible k-points. The sums over the Fermi surface are at 300 K, without spin–orbit coupling. The plasma frequency is Drude's, unscreened. All electrons are taken to have one mean free path λ, which isn't calculated. Correlations that make electrons heavier are left out."], "structure": {"cell": {"a": 14.503, "c": 3.989}, "sites": [["Pd", "2a", 0, 0, 0], ["Pd", "8h", 0.047, 0.2695, 0], ["Pd", "8h", 0.1974, 0.4108, 0], ["Pd", "8h", 0.2524, 0.6857, 0], ["Pd", "8h", 0.3644, 0.5212, 0], ["In", "8h", 0.1137, 0.838, 0], ["Se", "8h", 0.1261, 0.5749, 0]], "relaxed_in": "r²SCAN", "starting_structure": "a calculated one from the Materials Project"}, "values": {"plasma_frequency_eV": 2.26, "rms_fermi_velocity_1e5_m_per_s": 2.58, "resistivity_times_mean_free_path_1e-16_ohm_m2": 27.3, "lowest_plasma_frequency_eV": 2.0, "highest_plasma_frequency_eV": 2.71, "resistivity_times_mean_free_path_along_best_axis_1e-16_ohm_m2": 19.7, "resistivity_times_mean_free_path_along_worst_axis_1e-16_ohm_m2": 33.9}, "ground_state": {"method": "r²SCAN", "program": "dft", "energy_above_hull_meV_per_atom": 21, "magnetic_order": "none"}, "notes_on_the_results": {"notes": ["The plasma frequency is 2.00 eV in the ab plane and 2.71 along c, with a root mean square of 2.26. On their own k-mesh, these sums have 0.49 states per eV and atom at the Fermi level.", "The resistivity times λ is 33.9 × 10⁻¹⁶ Ω m² in the ab plane and 19.7 along c, with a harmonic mean of 27.3."]}, "run_times": {"this_property": ["r²SCAN single point with band energies, 7 runs (25 atoms, 135 k-points): from 26 s (bands at 34 k-points) to 1.8 min (bands at 483 k-points) on 16 vCPUs (AMD EPYC), summing to 7.8 min.", "BoltzTraP2, band interpolation and Boltzmann transport, 4 runs (25 atoms): from 2 s (9 bands, 34 irreducible k-points) to 4 s (10 bands, 483 irreducible k-points) on 4 vCPUs (AMD EPYC), summing to 12 s.", "Together these used 2.1 vCPU-hours."]}}